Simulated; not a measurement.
{"fragment": "NH3", "formula": "H3N", "face": "C54-TiSi₂(131)", "about": "Part of a network of reactions for the thermal atomic layer deposition of TiSi2 on itself. The slab was cut from the crystal at rev-vdW-DF2's lattice (a = 4.805, b = 8.267, c = 8.541 Å), and is 7.5 Å thick, with its lowest 50% of atoms held and Si and Ti outermost. In rev-vdW-DF2 its surface energy is 10% above that of the lowest face that was tried, (111), at chemical potentials midway between those of the film's equilibria with its two neighbouring solids. In rev-vdW-DF2's tests of this slab with Cl, CO and an adatom, a finer k-mesh than the energies' moved an energy of adsorption by up to 0.01 eV (0.8%), a wider cell (where the site was the same) by 0.008 eV (0.5%), and more held layers by 0.01 eV (0.7%), where the percentages are of those energies' mean size. By rev-vdW-DF2's static energies this ending would take up more Si even at the film's Si-poor limit, so a lone fragment here binds to a face that would probably be partly covered. The film is taken to be this form of the crystal, though it may grow in another, or be amorphous.", "method": "Plane-wave PAW DFT. rev-vdW-DF2 made the structures and vibrations, from starts that learned potentials proposed, and r²SCAN+rVV10, optB88-vdW and RPBE are single points on those structures. optB88-vdW is close kin to rev-vdW-DF2, so their agreement shows little, and RPBE has no dispersion, so it binds large fragments too weakly. A star marks what is adsorbed. Each fragment is alone in its cell on a clean face, where a film that grows is crowded and rough. Energies are electronic, with no zero-point energy unless they say so. The slab is Ti24Si48, with its lowest 36 atoms held, in a cell of 1.11 nm² by 22.5 Å, with a dipole correction. Its k-mesh is 2×2 shifted for structures and 3×3 shifted for energies, which are extrapolated from a Gaussian smearing of 0.2 eV. Each energy had a search for lower electronic states. rev-vdW-DF2's also tested for a magnet, and the other methods have spin only where it found one. Free molecules and solids were relaxed in rev-vdW-DF2 too, in cells and meshes of their own, and each method has one cutoff for them and the slab. Atoms count as bonded within 1.22 times the sum of their covalent radii plus 0.1 Å, and hollows of different stacking aren't told apart. Wavenumbers are with the slab held still, so by the reduced mass the stretch of a bond to one of its atoms is too low, by up to about half where that atom is much the lighter.", "search": "The learned potential PET-MAD relaxed 32 starts, which were made by docking it at random sites. It then tried 16 changes to the lowest. Another learned potential relaxed 96 more starts. DFT relaxed 3 of the proposed structures.", "known_errors": ["Against 9 binding energies of H, O and small molecules on Ru, Rh and Ir, derived from measurements, the mean absolute error was 0.33 eV (29% of the mean size) in rev-vdW-DF2, 0.49 (43%) in r²SCAN+rVV10, 0.33 (29%) in optB88-vdW and 0.29 (25%) in RPBE. In rev-vdW-DF2, all of them were too strong. RPBE's error is mostly that of NH₃ and two alkanes, which it binds too weakly or not at all. In rev-vdW-DF2, 7 differences between them of over 0.2 eV (0.61 on average) were 25% off, and 100% had the right sign. So rev-vdW-DF2 missed our pass mark (0.2 eV and 25%, with differences under 50% off and 85% right in sign). Trends between faces are barely tested. No measured case had a halogen, a precursor or a large ligand, or was on Mo or a compound.", "A random 75 early fragments were searched again, about three times as hard and from another seed. In rev-vdW-DF2 that found a state over 0.1 eV lower (3% of a mean formation energy) in 6 of them, by at most 0.8 eV. The larger ones among them had had about 50 to 65 starts on PET-MAD, where later ones have 112."], "adsorption_energy_eV": {"reaction": "NH3(g) → NH3*", "rev-vdW-DF2": -1.45, "r²SCAN+rVV10": -1.57, "optB88-vdW": -1.47, "RPBE": -1.03, "range": "0.54 eV, 39% of their mean size (0.12 eV without RPBE)", "signs": "agree"}, "desorption": {"about": "Whole, by detailed balance with an ideal gas, assuming that every collision sticks with no barrier, on 15 sites a nm². It may react sooner. The adsorbate's atoms vibrate harmonically on a rigid slab, with imaginary modes and those under 50 cm⁻¹ raised to that, which understates the entropy of what is loosely bound.", "°C": [200, 300, 400], "rev-vdW-DF2_zero_point_change_on_adsorbing_eV": 0.09, "free_energy_of_adsorption_at_10_Pa_eV": {"rev-vdW-DF2": [-0.36, -0.16, 0.05], "r²SCAN+rVV10": [-0.48, -0.27, -0.06], "optB88-vdW": [-0.38, -0.17, 0.04], "RPBE": [0.06, 0.27, 0.48]}, "log10_rate_constant_per_s": {"rev-vdW-DF2": [0.4, 2.9, 4.6], "r²SCAN+rVV10": [-0.8, 1.9, 3.7], "optB88-vdW": [0.3, 2.8, 4.5], "RPBE": [5.0, 6.6, 7.8], "range": [5.8, 4.7, 4.1], "range_without_RPBE": [1.2, 1.0, 0.9]}}, "in_rev-vdW-DF2": {"bonded": "N to 1 Ti", "bonds_to_the_slab_Å": {"N1–Ti(s)": [2.23]}, "own_bonds_Å": {"N1–H2": 1.02, "N1–H3": 1.02, "N1–H4": 1.02}, "bader_charge_e": 0.05, "bader_charges_e": {"N1": -1.1, "H2": 0.38, "H3": 0.39, "H4": 0.39}, "work_function_eV": {"clean": 4.38, "with_it": 3.63}, "d_band_centre_of_the_bonded_atoms_when_clean_eV": 0.95, "largest_move_of_a_slab_atom_Å": 0.08, "wavenumbers_cm-1": "63 67 100 318 494 511 1148 1580 1588 3331 3444 3449", "structure_Å": "N1 0.00 0.00 2.21; H2 -0.84 -0.38 2.67; H3 0.82 -0.46 2.62; H4 0.05 1.00 2.42; Ti(s) -0.09 -0.28 0.00"}, "run_times": ["a search for a fragment's poses with the learned potential PET-MAD (76 atoms): 159 s on 16 vCPUs (Intel Xeon).", "relaxations with a learned potential, and not DFT (76 atoms): 8 s on one shared H100.", "rev-vdW-DF2 relaxation of a slab, 4 runs (72 to 76 atoms): 31 to 368 s each on 16 vCPUs (AMD EPYC, Intel Xeon).", "rev-vdW-DF2 single point on a slab, with a search for lower electronic states, 3 runs (72 to 76 atoms): 17 to 292 s each on 16 vCPUs (AMD EPYC, Intel Xeon).", "r²SCAN+rVV10 single point on a slab, with a search for lower electronic states, 2 runs (72 to 76 atoms): 77 to 97 s each on 16 vCPUs (AMD EPYC).", "optB88-vdW single point on a slab, with a search for lower electronic states, 2 runs (72 to 76 atoms): 41 to 74 s each on 16 vCPUs (AMD EPYC).", "RPBE single point on a slab, with a search for lower electronic states, 2 runs (72 to 76 atoms): 28 to 38 s each on 16 vCPUs (AMD EPYC, Intel Xeon).", "rev-vdW-DF2 force constants of an adsorbate by finite differences in the DFT code (76 atoms): 315 s on 16 vCPUs (AMD EPYC)."]}